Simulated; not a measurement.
{"formula": "Ba2YbSeO6", "space_group": "Fm-3m", "property": "band gap", "method": {"name": "HSE06, without phonons or spin–orbit coupling", "program": "dft", "known_error": "We have no test on such magnets, and in our tests on 44 magnetic insulators of 3d metals HSE06 missed the measured gap by 0.7 eV on average."}, "notes": ["Whether the gap is direct is judged in the zone of the magnetic cell, which is 4 times as large as the crystal's primitive cell and folds its bands.", "HSE06 with spin–orbit coupling isn't set up here for magnets.", "Spin–orbit coupling, which is left out, splits a partly filled f shell, and may change this gap markedly.", "The remaining notes are on the crystal's structure and ground state.", "r²SCAN binds trivalent Yb too weakly, by about 0.6 eV for each Yb atom beyond its usual error, and divalent YbCl₂ by 0.4, in our tests against measurement. It also puts Yb's filled 4f levels too high, which narrows the gap of a compound of divalent Yb or closes it.", "The ground state's band edges weren't searched for again with spin–orbit coupling, so its gap with that may be too wide. The ground state's two gaps alone don't show whether spin–orbit coupling has inverted the bands.", "r²SCAN can choose the wrong magnetic order, or give one to a crystal that really has none."], "caution": "The crystal's structure or ground state is in some doubt; see the notes after the results.", "values": {"band_gap_eV": 1.96, "gap_type": "indirect, but nearly direct", "least_direct_gap_eV": 1.98, "band_gap_with_spin_orbit_eV": null, "sizes_of_the_largest_moments_within_atomic_spheres_μB": {"Yb": 0.97}}, "structure": {"cell": {"a": 8.272}, "sites": [["Ba", "8c", 0.25, 0.25, 0.25], ["Yb", "4a", 0, 0, 0], ["Se", "4b", 0.5, 0.5, 0.5], ["O", "24e", 0.2681, 0, 0]], "relaxed_in": "r²SCAN", "starting_structure": "a calculated one from the Alexandria database"}, "ground_state": {"method": "r²SCAN", "program": "dft", "energy_above_hull_meV_per_atom": 101, "band_gap_eV": 0.09, "band_gap_with_spin_orbit_eV": 0.08, "magnetic_order": "antiferromagnetic"}, "notes_on_the_results": {"notes": ["The remaining notes are on the crystal's structure and ground state.", "In its magnetic order, a distortion shifts atoms by up to 0.09 Å, which is averaged out in the structure that is given."]}, "run_times": {"this_property": ["HSE06 single point with band energies, with its SCF unconverged, 5 runs (40 atoms, 12 k-points, spin-polarised): from 92 s (bands at 1 k-point) to 4.2 min (bands at 8 k-points) on 32 vCPUs, summing to 12 min.", "HSE06 single point with band energies, 5 runs (40 atoms, 12 k-points, spin-polarised): from 11 min (bands at 1 k-point) to 56 min (bands at 17 k-points) on 32 vCPUs, summing to 2.3 h.", "Together these used 81 vCPU-hours."]}}